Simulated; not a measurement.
{"formula": "Zn3B7O13Cl", "space_group": "R3c", "property": "piezoelectric response", "method": {"name": "r²SCAN, from the Berry phases and stresses of strained cells, the Born charges and the vibrations at Γ, at 0 K", "program": "dft", "known_error": "In our tests of r²SCAN on three crystals like wurtzite, d₃₃ was 2 to 20% from the measured one, and a soft crystal's coefficients, or those whose electrons' and atoms' parts largely cancel, can be much further off."}, "notes": ["The coefficients are the independent ones of one domain, in Voigt's notation, with x along a and y in the plane of a and b. e is for a held strain, and d for a free crystal. Both change sign in the inverted crystal.", "The remaining notes are on the crystal's structure and ground state.", "The gap in r²SCAN is typically 20 to 30% too narrow, by our tests."], "caution": "Some of these results are doubtful; see the notes after them.", "values": {"largest_longitudinal_e_C_per_m2": 0.43, "largest_longitudinal_d_pC_per_N": 2.2, "largest_shear_d_pC_per_N": 4.3, "size_of_hydrostatic_d_pC_per_N": 1.3, "largest_longitudinal_g_mV_m_per_N": 31.0, "largest_thickness_coupling_k2_percent": 1.2, "largest_shear_thickness_coupling_k2_percent": 1.9, "largest_clamped_film_e31f_C_per_m2": 0.49, "largest_harvesting_figure_GPa": 3.2, "e_C_per_m2": {"e15": -0.18, "e22": 0.34, "e31": 0.05, "e33": 0.43}, "d_pC_per_N": {"d15": -2.4, "d22": 1.8, "d31": -0.3, "d33": 1.9}, "elastic_constants_GPa": {"C11": 298, "C12": 97.3, "C13": 82.1, "C33": 252, "C44": 94.3, "C14": -10.9}}, "structure": {"cell": {"a": 8.532, "c": 20.976}, "sites": [["Zn", "18b", 0.041, 0.5198, 0], ["B", "6a", 0, 0, 0.1094], ["B", "18b", 0.0042, 0.5017, 0.2564], ["B", "18b", 0.102, 0.2043, 0.4781], ["O", "6a", 0, 0, 0.4955], ["O", "18b", -0.0005, 0.16, 0.612], ["O", "18b", 0.023, 0.2213, 0.9187], ["O", "18b", 0.0261, 0.4373, 0.6947], ["O", "18b", 0.0704, 0.3755, 0.1371], ["Cl", "6a", 0, 0, 0.2747]], "relaxed_in": "r²SCAN", "starting_structure": "a calculated one from the Materials Project"}, "ground_state": {"method": "r²SCAN", "program": "dft", "energy_above_hull_meV_per_atom": 0, "magnetic_order": "none"}, "notes_on_the_results": {"notes": ["The longitudinal e is largest in size along c, at +0.43 C/m². Of that, +0.03 comes from the electrons with the atoms held, and +0.40 from the atoms' shifts, to which the vibration at 211 cm⁻¹ (50% Zn, 38% O and 12% B, by kinetic energy) gives +0.57.", "A plate's most nearly longitudinal thickness vibration has a coupling k² of up to 1.2%, with the plate's normal along c. Along it, the static permittivity with the cell held is 6.8, and the stiffness against stretching is 252 GPa. A shear thickness vibration's k² is up to 1.9%, with the normal along a. Its motion is along (x, y, z) = (0.00, 0.58, 0.82), with an e of 0.35 C/m² in size and a stiffness at zero field of 86.0 GPa. The static permittivity along that normal is 8.3.", "In a film that its substrate holds in the plane, the transverse coefficient e₃₁,f, which is the charge on its faces for a stretch in the plane, is up to 0.49 C/m² in size, with the film's normal along (x, y, z) = (0.00, −0.99, 0.13). With that normal, e₃₁,f is +0.49 C/m² for a stretch along (x, y, z) = (1.00, 0.00, 0.00), against +0.21 for one across that. Of the +0.49, +0.31 comes from the electrons with the atoms held, and +0.18 from the atoms' shifts, to which the vibration at 180 cm⁻¹ (82% Cl and 16% Zn, by kinetic energy) gives +0.30. The harvesting figure e₃₁,f²/ε is up to 3.2 GPa, with the normal along (x, y, z) = (0.00, −0.99, 0.15), where the film's relative permittivity is 8.4.", "In size, the largest longitudinal d is 2.2 pC/N, along (x, y, z) = (0.00, −0.96, 0.29). The largest voltage coefficient g of a plate with electrodes on its faces, which is d over the free crystal's permittivity, both along its normal, is 31.0 mV m/N, along c. The largest shear coefficient of any cut is 4.3 pC/N in size, with the field along a, and the shear in a plane that contains the field. The hydrostatic coefficient, which is the polarisation that an equal pressure on all sides gives, is 1.3 pC/N in size. For a field along the polar axis, in whichever sense gives the larger result, the least of the three principal strain coefficients is −0.3 pC/N. That is no further from zero than its error of 0.8 pC/N, so its sign isn't settled."]}, "run_times": {"this_property": ["r²SCAN DFPT Γ-point phonons, permittivity and Born charges with their ground state (48 atoms, 3×3×3 k-mesh, further k-points of its own for the field's response): 3.5 min on 16 vCPUs (Intel Xeon).", "r²SCAN single point with Berry-phase polarisation (48 atoms, 3×3×3 k-mesh): 49 s on 4 vCPUs (Intel Xeon).", "r²SCAN single point with Berry-phase polarisation, 4 runs (48 atoms, 3×3×3 k-mesh): 9 to 22 s each on 16 vCPUs, summing to 59 s.", "Together these used 75 vCPU-minutes."]}}